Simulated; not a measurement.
{"formula": "In3SiF7", "space_group": "Cm", "property": "Pockels effect", "method": {"name": "r²SCAN perturbation theory for χ⁽²⁾, the Raman tensors and the Born charges, and r²SCAN+rVV10 finite displacements for the vibrations at Γ, in a clamped cell at 0 K and at low optical frequency", "program": "The DFT code, with our own scripts for combining those by Veithen, Gonze and Ghosez's formula", "known_error": "In our tests of χ⁽²⁾, from which the electrons' part follows, on 17 crystals with gaps over 1.5 eV in r²SCAN, a main entry was typically 15% from the one measured with infrared light and at worst 3 times it, in NaNO₂, and small entries were far rougher."}, "notes": ["The electrons' response keeps r²SCAN's own gap, which is about 2.3 eV on its k-mesh, though a mesh can miss the band edges. The electrons' part of r doesn't rest on the vibrations, and is given for its own best directions.", "Here x lies along a, and z is normal to a and b.", "The remaining notes are on the crystal's structure and ground state.", "The gap of a halide in r²SCAN+rVV10 is typically 25 to 35% too narrow, by our tests."], "structure": {"cell": {"a": 7.763, "b": 7.684, "c": 6.874, "beta": 116.73}, "sites": [["In", "2a", 0, 0, 0], ["In", "4b", 0.0281, 0.2422, 0.5516], ["Si", "2a", 0.5291, 0, 0.1073], ["F", "2a", 0.0543, 0, 0.3566], ["F", "2a", 0.3946, 0, 0.2496], ["F", "2a", 0.6687, 0, 0.9796], ["F", "4b", 0.1719, 0.3427, 0.2835], ["F", "4b", 0.3864, 0.1563, 0.9444]], "relaxed_in": "r²SCAN+rVV10", "starting_structure": "a calculated one from the Alexandria database"}, "values": {"largest_r_pm_per_V": null, "largest_n3r_pm_per_V": null, "largest_n3r_over_the_permittivity_along_the_field_pm_per_V": null, "largest_electrons_part_pm_per_V": 3.27, "refractive_indices_for_light_polarised": {"at θ = 42° from z and φ = 0° from x": 1.87, "along b": 1.989, "at θ = 48° from z and φ = 180° from x": 2.03}}, "ground_state": {"method": "r²SCAN+rVV10", "program": "dft", "energy_above_hull_meV_per_atom": 32, "magnetic_order": "none"}, "notes_on_the_results": {"notes": ["No r is given. A vibration at Γ is imaginary, at 56i cm⁻¹, so in r²SCAN+rVV10 the crystal would distort, unless zero-point motion or heat holds it. The ions' response is given only at a minimum. That vibration's kinetic energy is 90% F and 10% In. Moving the atoms along the vibration at 56i cm⁻¹ would lower the space group to P1."]}, "run_times": {"this_property": ["r²SCAN DFPT Raman tensors and χ⁽²⁾ with their ground state (11 atoms, 100 k-points, further k-points of its own for the field's response): 5.1 min on 16 vCPUs (Intel Xeon).", "r²SCAN+rVV10 finite-difference Γ-point phonons with their ground state (11 atoms, 100 k-points): 99 s on 16 vCPUs (AMD EPYC).", "r²SCAN DFPT permittivity and Born charges with their ground state (11 atoms, 100 k-points, further k-points of its own for the field's response): 39 s on 16 vCPUs (AMD EPYC).", "Together these used 2.0 vCPU-hours."]}}